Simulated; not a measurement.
{"title": "First ligand exchange, on β-Si₃N₄(0001) with 6.0 NH₂ and 6.0 NH per nm²: Hf(OMe)₄ monomer binds at N–H and loses OMe as MeOH", "sort": "first ligand exchange", "process": "Steps of this sort occur in a precursor's half-cycle of atomic layer deposition. These molecules and this surface are one of many combinations that were calculated for comparison, and need not be a working process.", "equation": "N–H* + Hf(OMe)₄ → N–Hf(OMe)₃* + MeOH", "notation": "A star marks what is bound to the surface. OMe is methoxo. Hf(OMe)₄ arrives as a monomer. Such compounds can form dimers or chains, and the energies leave out what it takes to part those.", "surface": "β-Si₃N₄(0001) with 6.0 NH₂ and 6.0 NH per nm²", "molecules": ["Hf(OMe)₄, tetramethoxohafnium", "MeOH, methanol"], "series": [{"series": "on several surfaces: Hf(OMe)₄ monomer binds at X–H and loses OMe as MeOH", "what_changes": "the surface", "here": "β-Si₃N₄(0001) with 6.0 NH₂ and 6.0 NH per nm²"}, {"series": "on β-Si₃N₄(0001) with 6.0 NH₂ and 6.0 NH per nm²: M(OMe)₄ binds at N–H and loses OMe as MeOH", "what_changes": "the central atom M", "here": "Hf (monomer)"}, {"series": "on β-Si₃N₄(0001) with 6.0 NH₂ and 6.0 NH per nm²: HfL₄ binds at N–H and loses L as HL", "what_changes": "the ligand L", "here": "OMe (monomer)"}], "method": {"slab": "The slab was cut from the bulk crystal, with five atomic planes. Its lowest layers are held at the bulk's places, and their cut bonds are capped with H. Its top was annealed with the learned potential PET-MAD-S 1.6, and r²SCAN+rVV10 then chose among several forms. The cell has r²SCAN+rVV10's own lattice constants. The crystal's own narrow channels run straight through the slab, to its held back. For this record DFT relaxed all but the 60 held atoms of the slab's 159 (Si₄₅N₆₉H₄₅), in a periodic cell of 13.16 by 13.16 Å at 120° (1.50 nm²) that is 27.5 Å high.", "dft": "Plane-wave PAW DFT in our DFT code, with a cutoff of 540 eV (around which the plane waves fade out), the Γ point alone, Gaussian smearing of 0.01 eV and a dipole correction. Each gas is one molecule in a box, at the same cutoff. Structures were converged on r²SCAN+rVV10's own forces, to 0.03 eV/Å unless a doubt says otherwise, by our optimiser, in which a learned potential only chooses the next point. Each energy is then a single point with a search for lower electronic states, magnetic ones included. The values in HSE06-D3(BJ), rev-vdW-DF2, RPBE and ωB97M-V are such single points on r²SCAN+rVV10's structures, and not those methods' own minima or saddles. RPBE has no dispersion term, so can put a state that dispersion binds, as it does a large adsorbed molecule, far too high.", "search": "Paths were searched with the potential PET-MAD (PET-MAD-S 1.6, learned from r²SCAN without spin), with D3(BJ) added. From 18 choices of reacting atoms it relaxed 212 poses with the bonds half made, tried to climb from 32 of them to saddles, and drove the bonds from 20 other starts, and found 48 paths, repeats included. The choices were of these sorts: at an NH₂ bonded to one Si, with that group's own hydrogen; at an NH bonded to two Si, with that group's own hydrogen; at an NH₂ bonded to one Si, with the proton of a neighbour, an NH bonded to two Si; at an NH bonded to two Si, with the proton of a neighbour, an NH₂ bonded to one Si; at an NH bonded to two Si, with that group's own hydrogen, from a start that also touches an NH₂ bonded to one Si; at an NH₂ bonded to one Si, with that group's own hydrogen, from a start that also touches an NH bonded to two Si; at an NH₂ bonded to one Si, with that group's own hydrogen, from a start that also touches an NH₂ bonded to one Si. A second learned potential made 188 further searches for saddles and relaxed 200 poses of the adsorbed gas. The path that is given began as the second potential's proposal. 10 of the lowest paths were then tried in DFT. The record gives one that runs downhill from the gas if there is one, and otherwise the lowest, preferring those without side reactions. Each saddle has a negative curvature in DFT, and was followed down on both sides. A lower path, or another reaction altogether, may exist. Any barrier between the gas and the path's start wasn't searched for in DFT.", "zero_point_terms": "They are harmonic, from the vibrations of 17 atoms at and around the reacting bonds, with all the others held. Each is for r²SCAN+rVV10's own states, and needn't suit a method whose value is between others. None is given for a value whose free molecule isn't wholly among those atoms.", "warnings": "The optimiser's points go through the program's interface for dynamics, which can warn of a trajectory's energy whenever the search jumps to an unrelated structure. A real change of electronic state at a given structure shows against its single point, and is then listed as a doubt."}, "known_errors": ["This sort of step missed our check against measurements. Against 4 measured apparent activation energies, of silanes with silica's OH and of water with Al–CH₃, with zero-point terms added, r²SCAN+rVV10 was off by 0.27 eV on average (31% of their mean size), and too low in 2. On the same structures the error was 0.26 eV (30%) in HSE06-D3(BJ), 0.28 eV (33%) in rev-vdW-DF2, 0.48 eV (56%) in RPBE. Of 5 differences over 0.3 eV between those cases, r²SCAN+rVV10 had the right sign in 3, and was off by 0.45 eV (55%) on average. One reference was measured in supercritical CO₂, and one is our slope through two measured rates. No barrier of a metal precursor, or on a nitride, was checked. As a rough test of energies, one molecule's ligand exchanges in r²SCAN+rVV10 released this share of a whole cycle's measured heat, which includes the film's condensation: 72% for Al₂O₃.", "In 97 random steps of this kind, searched with one potential, a second search with twice the tries found a path more than 0.1 eV lower, or one with no barrier, in 16, where barriers averaged 0.9 eV. Three slower ones hadn't ended, and neither search can find a mechanism that wasn't among its routes.", "On our structures, mostly of non-metals, VASP's single points repeated 133 of r²SCAN+rVV10's barriers to 0.008 eV on average (1% of their mean size), and 159 reaction energies to 0.012 eV (1%). A finer k-mesh moved such values by under 0.01 eV on average (under 1%), and by 0.17 eV at most.", "Energies are electronic ones, extrapolated to no smearing, with no zero-point, thermal or entropy terms and no spin–orbit coupling. They hold for this slab and coverage, and the slab's size wasn't varied for this case."], "doubts": ["Some of these results are doubtful; see the notes after them."], "reacting_bonds": {"site_and_mechanism": "at an NH₂ bonded to one Si, with that group's own hydrogen, from a start that also touches an NH₂ bonded to one Si (as the search began, since a pair that it drew together doesn't meet on the path)", "bonds_to_form": ["H147–O162", "Hf160–N143"], "bonds_to_break": ["N143–H147"], "pairs_that_the_search_drew_together": ["Hf160–N134"], "bonds_free_to_break_or_stay": ["Hf160–O162"]}, "outcome": "One saddle was found on the path. The path's largest rise is from the adsorbed complex to the products apart.", "values": [{"quantity": "barrier", "definition": "The energy of the saddle less that of the adsorbed complex. The path itself starts 0.12 eV above the latter, and no barrier between those two was calculated.", "eV": {"r²SCAN+rVV10": 0.78, "HSE06-D3(BJ)": 0.8, "rev-vdW-DF2": 0.76, "RPBE": 1.05, "ωB97M-V": 0.87}, "agreement": "The slab's 4 methods with dispersion span 0.11 eV, or 14% of r²SCAN+rVV10's value.", "zero_point_term_to_add_eV": {"r²SCAN+rVV10": -0.13}}, {"quantity": "saddle's energy from the gas", "definition": "The energy of the saddle less that of the reactants apart. It's negative where the saddle lies below the gas's level.", "eV": {"r²SCAN+rVV10": -0.46, "HSE06-D3(BJ)": -0.45, "rev-vdW-DF2": -0.25, "RPBE": 1.17, "ωB97M-V": -0.37}, "agreement": "The slab's 4 methods with dispersion agree on the sign, and span 0.21 eV, or 46% of r²SCAN+rVV10's value. RPBE, without dispersion, has the opposite sign to r²SCAN+rVV10."}, {"quantity": "reverse barrier", "definition": "The energy of the saddle less that of the path's end.", "eV": {"r²SCAN+rVV10": 0.28, "HSE06-D3(BJ)": 0.34, "rev-vdW-DF2": 0.3, "RPBE": 0.49, "ωB97M-V": 0.36}, "agreement": "The slab's 4 methods with dispersion span 0.08 eV, or 29% of r²SCAN+rVV10's value.", "zero_point_term_to_add_eV": {"r²SCAN+rVV10": -0.12}}, {"quantity": "largest rise", "definition": "Each method's own largest rise from one state to a later one, between the reactants and the products, among the states that it calculated. In r²SCAN+rVV10 it's from the adsorbed complex to the products apart.", "eV": {"r²SCAN+rVV10": 1.37, "HSE06-D3(BJ)": 1.2, "rev-vdW-DF2": 1.2, "RPBE": 1.17, "ωB97M-V": 1.35}, "agreement": "The slab's 4 methods with dispersion span 0.17 eV, or 12% of r²SCAN+rVV10's value.", "zero_point_term_to_add_eV": {"r²SCAN+rVV10": -0.09}}, {"quantity": "adsorption energy", "definition": "The energy of the adsorbed complex less that of the reactants apart. It's negative where the gas binds, before it reacts. Only places near the reacting sites were searched.", "eV": {"r²SCAN+rVV10": -1.24, "HSE06-D3(BJ)": -1.25, "rev-vdW-DF2": -1.01, "RPBE": 0.12, "ωB97M-V": -1.24}, "agreement": "The slab's 4 methods with dispersion agree on the sign, and span 0.24 eV, or 19% of r²SCAN+rVV10's value. RPBE, without dispersion, has the opposite sign to r²SCAN+rVV10."}, {"quantity": "reaction energy", "definition": "The energy of the products apart less that of the reactants apart. It's negative where the step releases energy. The surface after was relaxed from this path's end, and may not be in its lowest form.", "eV": {"r²SCAN+rVV10": 0.13, "HSE06-D3(BJ)": -0.05, "rev-vdW-DF2": 0.2, "RPBE": 0.86, "ωB97M-V": 0.11}, "agreement": "The slab's 4 methods with dispersion disagree on the sign, and span 0.25 eV, or 192% of r²SCAN+rVV10's value. RPBE, without dispersion, has the same sign as r²SCAN+rVV10."}, {"quantity": "reaction energy to the lowest product found", "definition": "The same equation's energy, to the lowest product of a separate search over sites and conformers, which a learned potential proposed and DFT relaxed. No path to that product was calculated. This case's series take this value. Its route or site, before it relaxed: at an NH bonded to two Si, with the proton of a neighbour, an NH₂ bonded to one Si. In it N97 is bonded to Si86, Si70 and Hf160; H130 is bonded to N152; N152 is bonded to H158, H130, Si92 and Hf160; Hf160 is bonded to O177, O172, O162, N97, N144, N134 and N152. It's the lower of the two in r²SCAN+rVV10, but in RPBE the product of the plain reaction energy lies lower.", "eV": {"r²SCAN+rVV10": -0.45, "HSE06-D3(BJ)": -0.52, "rev-vdW-DF2": -0.16, "RPBE": 1.11, "ωB97M-V": -0.53}, "agreement": "The slab's 4 methods with dispersion agree on the sign, and span 0.37 eV, or 82% of r²SCAN+rVV10's value. RPBE, without dispersion, has the opposite sign to r²SCAN+rVV10."}, {"quantity": "reaction energy before anything leaves", "definition": "The energy of the path's end less that of the reactants apart.", "eV": {"r²SCAN+rVV10": -0.74, "HSE06-D3(BJ)": -0.79, "rev-vdW-DF2": -0.54, "RPBE": 0.67, "ωB97M-V": -0.73}, "agreement": "The slab's 4 methods with dispersion agree on the sign, and span 0.25 eV, or 34% of r²SCAN+rVV10's value. RPBE, without dispersion, has the opposite sign to r²SCAN+rVV10."}, {"quantity": "desorption energy of what leaves", "definition": "The energy of the products apart less that of the path's end. It includes the surface's relaxation afterwards, and no barrier to it was searched for.", "eV": {"r²SCAN+rVV10": 0.87, "HSE06-D3(BJ)": 0.74, "rev-vdW-DF2": 0.74, "RPBE": 0.18, "ωB97M-V": 0.83}, "agreement": "The slab's 4 methods with dispersion agree on the sign, and span 0.13 eV, or 15% of r²SCAN+rVV10's value. RPBE, without dispersion, has the same sign as r²SCAN+rVV10.", "zero_point_term_to_add_eV": {"r²SCAN+rVV10": -0.08}}], "rate_constants": {"about": "log₁₀ of rates in s⁻¹ over one saddle at one site, by harmonic transition-state theory. Each takes its method's energies, and r²SCAN+rVV10's quantum vibrations of the atoms that the zero-point terms cover, with those under 50 cm⁻¹ raised to that. The spread is that of the methods with dispersion. It isn't the whole error, since tunnelling, other paths, anharmonic motion and the other atoms' entropy are left out. None is given where a barrier is too low for the theory, or from a molecule that the method binds by under 3kT. They haven't been checked against measurements, and aren't rates of growth or etching.", "tables": [{"of": "From the adsorbed complex over the saddle. The molecule can desorb instead, so this doesn't rank gases by how readily they react. The products lie above this saddle, so the whole step can be far slower.", "rates": [{"celsius": 100, "log10_per_second": {"r²SCAN+rVV10": 3.7, "HSE06-D3(BJ)": 3.4, "rev-vdW-DF2": 4.0, "RPBE": null, "ωB97M-V": 2.5}, "spread_in_decades": 1.5}, {"celsius": 200, "log10_per_second": {"r²SCAN+rVV10": 5.6, "HSE06-D3(BJ)": 5.4, "rev-vdW-DF2": 5.9, "RPBE": null, "ωB97M-V": 4.7}, "spread_in_decades": 1.2}, {"celsius": 300, "log10_per_second": {"r²SCAN+rVV10": 6.9, "HSE06-D3(BJ)": 6.7, "rev-vdW-DF2": 7.1, "RPBE": null, "ωB97M-V": 6.1}, "spread_in_decades": 1.0}, {"celsius": 400, "log10_per_second": {"r²SCAN+rVV10": 7.8, "HSE06-D3(BJ)": 7.6, "rev-vdW-DF2": 7.9, "RPBE": null, "ωB97M-V": 7.1}, "spread_in_decades": 0.8}]}, {"of": "Backwards from the path's end over the saddle. The molecule can desorb instead, so this doesn't rank gases by how readily they react.", "rates": [{"celsius": 100, "log10_per_second": {"r²SCAN+rVV10": 10.3, "HSE06-D3(BJ)": 9.5, "rev-vdW-DF2": 10.1, "RPBE": 7.4, "ωB97M-V": 9.3}, "spread_in_decades": 1.0}, {"celsius": 200, "log10_per_second": {"r²SCAN+rVV10": 10.8, "HSE06-D3(BJ)": 10.2, "rev-vdW-DF2": 10.7, "RPBE": null, "ωB97M-V": 10.0}, "spread_in_decades": 0.8}, {"celsius": 300, "log10_per_second": {"r²SCAN+rVV10": 11.2, "HSE06-D3(BJ)": 10.6, "rev-vdW-DF2": 11.0, "RPBE": null, "ωB97M-V": 10.5}, "spread_in_decades": 0.7}, {"celsius": 400, "log10_per_second": {"r²SCAN+rVV10": 11.4, "HSE06-D3(BJ)": 10.9, "rev-vdW-DF2": 11.3, "RPBE": null, "ωB97M-V": 10.8}, "spread_in_decades": 0.6}]}]}, "states": {"about": "All of these are r²SCAN+rVV10's, unless a key names another method. An atom's number is its place in the cell, and a bonded neighbour is any atom within about 1.3 times the sum of the covalent radii, which at a saddle can be a mere contact. Energies count from the surface before the step, with any arriving gas far away. An imaginary wavenumber is from DFT's curvature along a direction that the optimiser's model gave, so its size is a lower limit. Stiff vibrations are the harmonic ones above 1300 cm⁻¹, of the atoms around the reacting bonds alone. A slab's gap and edges are those of the whole thin slab at its k-points, surface states and underside included, so they aren't the material's own. Where a molecule has no bound empty level, its LUMO is a state of its box. The dipole is the whole cell's, and is positive where its positive end is on top.", "in_order": [{"state": "the surface before the step", "is": "a minimum", "lengths_Å": {"N143–H147": 1.01}, "stiff_vibrations_per_cm": [1534, 1538, 3523, 3525, 3624, 3625], "bonded_neighbours_Å": {"N134": "H140 1.01, H137 1.01, Si86 1.73", "N143": "H149 1.01, H147 1.01, Si89 1.73", "H147": "N143 1.01"}, "bader_charges_e": {"N134": -1.57, "N143": -1.57, "H147": 0.36}, "gap_eV": {"r²SCAN+rVV10": 3.73, "HSE06-D3(BJ)": 4.21}, "band_edges_from_the_vacuum_eV": {"r²SCAN+rVV10": {"highest_filled": -4.25, "lowest_empty": -0.52}, "HSE06-D3(BJ)": {"highest_filled": -4.84, "lowest_empty": -0.63}}, "dipole_e_Å": 0.76}, {"state": "the arriving gas", "is": "a molecule of HfC₄H₁₂O₄", "lengths_Å": {"Hf160–O162": 1.92}, "stiff_vibrations_per_cm": [1483, 1493, 1493, 2977, 3038, 3039], "bonded_neighbours_Å": {"Hf160": "O162 1.92, O167 1.92, O172 1.92, O177 1.92", "O162": "C161 1.39, Hf160 1.92"}, "bader_charges_e": {"Hf160": 2.65, "O162": -1.27}, "homo_lumo_gap_eV": {"r²SCAN+rVV10": 6.05, "HSE06-D3(BJ)": 6.56}}, {"state": "the adsorbed complex", "is": "a minimum off the path, the lowest that was found with the gas whole, which may lie at another site", "energy_eV": -1.24, "lengths_Å": {"Hf160–O162": 1.99, "Hf160–N134": 2.34, "Hf160–H137": 2.67}, "bonded_neighbours_Å": {"N134": "H137 1.02, H140 1.03, Si86 1.77, Hf160 2.34", "H137": "N134 1.02", "Hf160": "O177 1.93, O172 1.95, O162 1.99, O167 1.99, N134 2.34", "O162": "C161 1.41, Hf160 1.99"}, "bader_charges_e": {"N134": -1.59, "H137": 0.38, "Hf160": 2.66, "O162": -1.25, "sum over the atoms from the gas": -0.08}, "gap_eV": {"r²SCAN+rVV10": 3.79, "HSE06-D3(BJ)": 4.28}, "dipole_e_Å": 0.57}, {"state": "the path's start", "is": "a minimum", "energy_eV": -1.12, "lengths_Å": {"H147–O162": 2.25, "Hf160–N143": 2.31, "N143–H147": 1.02, "Hf160–N134": 3.97, "Hf160–O162": 2.02}}, {"state": "the saddle", "is": "a saddle", "energy_eV": -0.46, "lengths_Å": {"H147–O162": 1.16, "Hf160–N143": 2.19, "N143–H147": 1.36, "Hf160–N134": 3.81, "Hf160–O162": 2.28}, "angles_deg": {"N143–H147–O162": 148, "Hf160–O162–H147": 73, "H147–N143–Hf160": 74, "O162–Hf160–N143": 66}, "imaginary_wavenumber_per_cm": 767, "bonded_neighbours_Å": {"N134": "H140 1.01, H137 1.01, Si86 1.72", "N143": "H149 1.02, Si89 1.73, Hf160 2.19", "H147": "O162 1.16, Hf160 2.23", "Hf160": "O172 1.92, O167 1.94, O177 1.95, O162 2.28, N143 2.19, H147 2.23", "O162": "H147 1.16, C161 1.42, Hf160 2.28"}, "bader_charges_e": {"N134": -1.58, "N143": -1.78, "H147": 0.56, "Hf160": 2.64, "O162": -1.23}, "gap_eV": {"r²SCAN+rVV10": 3.72, "HSE06-D3(BJ)": 4.18}, "dipole_e_Å": 0.66}, {"state": "the path's end", "is": "a minimum", "energy_eV": -0.74, "lengths_Å": {"H147–O162": 0.98, "Hf160–N143": 2.05, "N143–H147": 3.12, "Hf160–N134": 4.36, "Hf160–O162": 2.35}, "bonded_neighbours_Å": {"N134": "H140 1.01, H137 1.01, Si86 1.72", "N143": "H149 1.02, Si89 1.71, Hf160 2.05", "H147": "O162 0.98", "Hf160": "O172 1.93, O167 1.96, O177 1.98, O162 2.35, N143 2.05", "O162": "H147 0.98, C161 1.43, Hf160 2.35"}, "bader_charges_e": {"N134": -1.58, "N143": -1.83, "H147": 0.62, "Hf160": 2.63, "O162": -1.2}, "gap_eV": {"r²SCAN+rVV10": 3.71, "HSE06-D3(BJ)": 4.17}, "dipole_e_Å": 0.65}, {"state": "the surface after the step", "is": "a minimum", "lengths_Å": {"Hf160–N143": 2.02, "Hf160–N134": 4.23}, "stiff_vibrations_per_cm": [1544, 3325, 3526, 3634], "bonded_neighbours_Å": {"N134": "H140 1.01, H137 1.01, Si86 1.72", "N143": "H149 1.03, Si89 1.72, Hf160 2.02", "Hf160": "O167 1.91, O172 1.93, O177 1.94, N143 2.02"}, "bader_charges_e": {"N134": -1.59, "N143": -1.83, "Hf160": 2.6}, "gap_eV": {"r²SCAN+rVV10": 3.65, "HSE06-D3(BJ)": 4.09}, "band_edges_from_the_vacuum_eV": {"r²SCAN+rVV10": {"highest_filled": -4.26, "lowest_empty": -0.61}, "HSE06-D3(BJ)": {"highest_filled": -4.85, "lowest_empty": -0.75}}, "dipole_e_Å": 0.75}, {"state": "the leaving gas", "is": "a molecule of CH₄O", "lengths_Å": {"H147–O162": 0.96}, "stiff_vibrations_per_cm": [1376, 1475, 1495, 1508, 2989, 3037, 3113, 3832], "bonded_neighbours_Å": {"H147": "O162 0.96", "O162": "H147 0.96, C161 1.42"}, "bader_charges_e": {"H147": 0.56, "O162": -1.11}, "homo_lumo_gap_eV": {"r²SCAN+rVV10": 6.43, "HSE06-D3(BJ)": 7.07}}]}, "structures": {"about": "Positions in Å of the reacting groups and the atoms that hold them, with the vacuum along +z. The slab is periodic in its plane, so two bonded atoms may be printed a cell apart. The minima and saddles are r²SCAN+rVV10's.", "the path's start": "Si86 1.53 9.79 13.04; Si89 3.88 11.60 12.98; N134 2.09 8.95 14.41; H137 2.35 9.47 15.24; H140 1.78 8.02 14.60; N143 4.49 12.39 14.46; H147 4.37 13.40 14.42; H149 5.50 12.26 14.47; Hf160 3.42 12.06 16.49; C161 3.50 15.19 16.91; O162 3.15 14.04 16.20; H163 2.61 15.76 17.21; H164 4.06 14.93 17.82; H165 4.13 15.86 16.30; C166 4.97 11.72 19.18; O167 4.40 12.44 18.13; H168 4.32 11.75 20.07; H169 5.12 10.66 18.92; H170 5.93 12.15 19.45; C171 4.43 8.89 16.76; O172 4.03 10.18 16.42; H173 5.47 8.87 17.10; H174 4.34 8.21 15.90; H175 3.81 8.48 17.57; C176 0.74 10.56 17.24; O177 1.54 11.62 16.79; H178 -0.06 10.36 16.51; H179 1.32 9.64 17.36; H180 0.28 10.81 18.20", "the saddle": "Si86 1.53 9.81 13.03; Si89 3.91 11.61 13.03; N134 2.06 8.95 14.42; H137 2.02 9.47 15.29; H140 1.74 8.00 14.53; N143 4.47 12.34 14.49; H147 3.96 13.47 15.06; H149 5.48 12.50 14.41; Hf160 3.69 11.74 16.45; C161 4.09 14.99 16.60; O162 3.39 13.94 15.95; H163 3.66 15.16 17.59; H164 5.15 14.75 16.73; H165 4.01 15.91 16.01; C166 5.48 11.83 19.02; O167 4.73 12.36 17.96; H168 4.90 11.89 19.96; H169 5.74 10.78 18.85; H170 6.40 12.41 19.16; C171 4.42 8.52 16.68; O172 4.25 9.90 16.52; H173 5.42 8.30 17.07; H174 4.30 8.01 15.72; H175 3.69 8.13 17.39; C176 0.74 10.76 17.32; O177 1.79 11.49 16.76; H178 -0.11 10.72 16.62; H179 1.05 9.73 17.55; H180 0.40 11.22 18.25", "the path's end": "Si86 1.54 9.81 13.03; Si89 3.90 11.63 13.03; N134 2.10 9.00 14.44; H137 2.19 9.57 15.27; H140 1.78 8.06 14.64; N143 4.38 12.51 14.42; H147 3.30 15.28 15.34; H149 5.32 12.88 14.27; Hf160 3.82 12.50 16.39; C161 3.60 15.67 17.24; O162 3.74 14.82 16.09; H163 2.58 15.63 17.63; H164 4.30 15.31 17.98; H165 3.85 16.70 16.97; C166 6.00 12.51 18.66; O167 5.24 13.05 17.62; H168 5.91 13.13 19.56; H169 5.68 11.49 18.91; H170 7.06 12.48 18.38; C171 4.31 9.31 17.05; O172 3.86 10.61 16.81; H173 5.33 9.32 17.47; H174 4.32 8.72 16.13; H175 3.66 8.81 17.77; C176 1.03 12.02 17.72; O177 1.92 12.74 16.90; H178 0.05 11.92 17.23; H179 1.41 11.01 17.92; H180 0.89 12.53 18.67"}, "notes_on_the_results": {"doubts": ["This path's product lies 0.6 eV above the lowest that was found in r²SCAN+rVV10, so the rise to it is this path's alone, and the step's may be far lower."]}, "run_times": ["search for the step's paths with the learned potential PET-MAD and D3(BJ) (180 atoms): 16,349 s on 16 vCPUs (AMD EPYC).", "first guesses at the step's saddles with the learned potential PET-MAD and D3(BJ) (180 atoms): 997 s on 16 vCPUs (AMD EPYC).", "searches for saddles and their ends with a learned potential, and not DFT, 3 runs (180 atoms): 41 to 361 s each on one shared H100.", "turning groups about their bonds, with no energies: 3 s on 4 vCPUs (Intel Xeon).", "relaxations with a learned potential, and not DFT, 2 runs (174 to 180 atoms): 61 to 65 s each on one shared H100.", "checks of the proposed structures with the learned potential PET-MAD and D3(BJ), 2 runs (180 atoms): 94 to 1,426 s each on 8 vCPUs (AMD EPYC).", "r²SCAN+rVV10 relaxation in our DFT code, with the learned potential PET-MAD choosing the steps, 11 runs (159 to 180 atoms): 39 to 325 s each on 16 vCPUs (AMD EPYC, Intel Xeon).", "r²SCAN+rVV10 single point in our DFT code, with a search for lower electronic states, 14 runs (159 to 180 atoms): 52 to 290 s each on 16 vCPUs (AMD EPYC, Intel Xeon).", "r²SCAN+rVV10 relaxation of a molecule in our DFT code, with the learned potential PET-MAD choosing the steps (21 atoms): 103 s on 16 vCPUs (AMD EPYC).", "r²SCAN+rVV10 single point of a molecule in our DFT code, with a search for lower electronic states (21 atoms): 54 s on 16 vCPUs (AMD EPYC).", "r²SCAN+rVV10 search for saddles and their ends in our DFT code, with the learned potential PET-MAD choosing the steps (180 atoms): 2,528 s on 16 vCPUs (AMD EPYC).", "search for the lowest product with the learned potential PET-MAD and D3(BJ) (180 atoms): 1,174 s on 16 vCPUs (AMD EPYC).", "r²SCAN+rVV10 relaxation of a molecule in our DFT code, with the learned potential PET-MAD choosing the steps, 2 runs (6 atoms): 27 to 32 s each on 8 vCPUs (AMD EPYC).", "r²SCAN+rVV10 single point of a molecule in our DFT code, with a search for lower electronic states, 2 runs (6 atoms): 22 to 33 s each on 8 vCPUs (AMD EPYC).", "rev-vdW-DF2 single point in our DFT code, with a search for lower electronic states, 2 runs (159 to 174 atoms): 59 to 111 s each on 16 vCPUs (AMD EPYC).", "RPBE single point in our DFT code, with a search for lower electronic states, 2 runs (159 to 174 atoms): 32 to 49 s each on 16 vCPUs (AMD EPYC).", "HSE06-D3(BJ) single point in our DFT code, with a search for lower electronic states, 2 runs (159 to 174 atoms): 16 to 17 s each on one H200.", "ωB97M-V single point in our DFT code, with a search for lower electronic states, 2 runs (159 to 174 atoms): 24 to 37 s each on one H200.", "rev-vdW-DF2 single point of a molecule in our DFT code, with a search for lower electronic states (21 atoms): 39 s on 16 vCPUs (AMD EPYC).", "RPBE single point of a molecule in our DFT code, with a search for lower electronic states (21 atoms): 25 s on 16 vCPUs (AMD EPYC).", "HSE06-D3(BJ) single point of a molecule in our DFT code, with a search for lower electronic states (21 atoms): 12 s on one H200.", "ωB97M-V single point of a molecule in our DFT code, with a search for lower electronic states (21 atoms): 24 s on one H200.", "rev-vdW-DF2 single point of a molecule in our DFT code, with a search for lower electronic states (6 atoms): 23 s on 8 vCPUs (Intel Xeon).", "RPBE single point of a molecule in our DFT code, with a search for lower electronic states (6 atoms): 14 s on 8 vCPUs (Intel Xeon).", "HSE06-D3(BJ) single point of a molecule in our DFT code, with a search for lower electronic states (6 atoms): 24 s on 8 vCPUs (Intel Xeon).", "ωB97M-V single point of a molecule in our DFT code, with a search for lower electronic states (6 atoms): 50 s on 8 vCPUs (AMD EPYC).", "rev-vdW-DF2 single points on 4 structures in our DFT code, with a search for lower electronic states (180 atoms): 412 s on 16 vCPUs (AMD EPYC).", "RPBE single points on 4 structures in our DFT code, with a search for lower electronic states (180 atoms): 269 s on 16 vCPUs (AMD EPYC).", "HSE06-D3(BJ) single points on 4 structures in our DFT code, with a search for lower electronic states (180 atoms): 77 s on one H200.", "ωB97M-V single points on 4 structures in our DFT code, with a search for lower electronic states (180 atoms): 124 s on one H200.", "r²SCAN+rVV10 force constants by finite differences in our DFT code, 6 runs (21 to 180 atoms): 359 to 1,555 s each on 16 vCPUs (AMD EPYC, Intel Xeon).", "r²SCAN+rVV10 force constants by finite differences in our DFT code (6 atoms): 142 s on 8 vCPUs (Intel Xeon)."]}